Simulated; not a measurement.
{"formula": "Zn5TeSe4", "space_group": "R3m", "property": "lattice thermal conductivity", "of": {"temperature_K": 300}, "method": {"name": "the phonons' Boltzmann equation with three-phonon, four-phonon and isotope scattering, and wave-like tunnelling between branches, on forces from r²SCAN", "program": "The DFT code, phono3py 4.13 and FourPhonon 1.3, with our own scripts for the force constants", "known_error": "In our test of r²SCAN near 300 K on 44 crystals that are bonded in three dimensions, it lay typically 13% above single crystals' measured values and 50% above polycrystals', and one in ten was off by a factor of 2."}, "notes": ["Te and Se are ordered here on sites with like surroundings, over which a real sample may mix them at random. The conductivity is the ordered model's. Scattering by disorder is left out, so the disordered alloy's may be several times lower, above all where it mixes unlike masses.", "The conductivity is a mean over directions, for the perfect lattice as it is at 0 K, whether or not that survives to this temperature.", "The force constants were fitted to the forces in 142 randomly displaced supercells, with Born charges found by perturbation theory with r²SCAN.", "The strongest bonds set the cubic forces' share, which says little of a loosely held atom.", "The carriers' medians are weighted by the heat that each mode carries, and that of the free path needn't be the product of the other two. These medians follow whichever modes still carry the heat, so more scattering can raise them.", "Branches are counted from the lowest at each wavevector.", "The phonons' mesh has 867 wavevectors, and a listed mode's share of the heat is that of all its equivalent wavevectors together. The modes nearest Γ also stand for the longer waves that the mesh misses, so their shares, and those of the lowest frequencies, depend on the mesh. The four-phonon rates are sampled at random, so the lifetime and share of a mode that is scattered mostly that way can be far off.", "Tunnelling between branches is in the conductivity, and is left out of the shares of the heat and of the medians.", "The grains' walls are taken to scatter every phonon. The values by axis within one grain have the bulk crystal's tunnelling.", "An element's sites are numbered in the order in which the structure lists them.", "Wavevectors q are in the reciprocal axes of the conventional cell.", "The values leave out spin–orbit coupling.", "The remaining notes are on the crystal's structure and ground state.", "With spin–orbit coupling a gap in r²SCAN is usually too narrow, so it needn't be nearer the real one than the gap without."], "caution": "The crystal's structure or ground state is in some doubt; see the notes after the results.", "structure": {"cell": {"a": 4.072, "c": 49.845}, "sites": [["Zn", "3a", 0, 0, 0], ["Zn", "3a", 0, 0, 0.1946], ["Zn", "3a", 0, 0, 0.398], ["Zn", "3a", 0, 0, 0.593], ["Zn", "3a", 0, 0, 0.7963], ["Te", "3a", 0, 0, 0.6459], ["Se", "3a", 0, 0, 0.049], ["Se", "3a", 0, 0, 0.2439], ["Se", "3a", 0, 0, 0.4473], ["Se", "3a", 0, 0, 0.8456]], "relaxed_in": "r²SCAN", "starting_structure": "a calculated one from the Alexandria database"}, "values": {"conductivity_W_per_m_K": 11, "conductivity_by_axis_W_per_m_K": {"a": 12, "b": 12, "c": 9.0}, "isotopically_pure_conductivity_W_per_m_K": 12, "conductivity_in_100_nm_grains_W_per_m_K": 5.5, "conductivity_by_axis_within_one_100_nm_grain_W_per_m_K": {"a": 6.5, "b": 6.5, "c": 3.7}, "frequency_below_which_heat_is_carried_in_100_nm_grains_cm-1": {"50%": 60, "90%": 117}, "percent_of_heat_by_the_lowest_three_branches_in_100_nm_grains": 36, "lattice_thermal_diffusivity_mm2_per_s": 6.9, "isochoric_heat_capacity_MJ_per_m3_K": 1.65, "heat_carriers": {"median_free_path_nm": 110, "median_speed_km_per_s": 2.2, "median_lifetime_ps": 46, "percent_of_heat_capacity_that_carries_half_the_heat": 1.4}, "frequency_below_which_heat_is_carried_cm-1": {"50%": 42, "90%": 93}, "percent_of_heat_by_frequency_cm-1": {"0 to 20": 11, "20 to 40": 35, "40 to 60": 22, "60 to 80": 15, "80 to 100": 8, "100 to 120": 3, "over 120": 5}, "percent_of_heat_by_branch": {"1": 22, "2": 18, "3": 12, "4": 6, "5": 8, "6": 5, "7 to 30": 28}, "modes_that_carry_the_most_heat": [{"branch": 3, "at": "q = (1/17, 0, 0)", "equivalent_wavevectors": 6, "frequency_cm-1": 25, "speed_km_per_s": 4.6, "lifetime_ps": 140, "percent_of_heat": 4.8}, {"branch": 1, "at": "q = (1/17, 0, 0)", "equivalent_wavevectors": 6, "frequency_cm-1": 12, "speed_km_per_s": 2.2, "lifetime_ps": 400, "percent_of_heat": 3.4}, {"branch": 2, "at": "q = (1/17, 0, 0)", "equivalent_wavevectors": 6, "frequency_cm-1": 14, "speed_km_per_s": 2.5, "lifetime_ps": 330, "percent_of_heat": 3.3}, {"branch": 5, "at": "q = (0, 1/17, 1)", "equivalent_wavevectors": 6, "frequency_cm-1": 38, "speed_km_per_s": 4.2, "lifetime_ps": 95, "percent_of_heat": 3.0}, {"branch": 1, "at": "q = (1/17, 1/17, 1)", "equivalent_wavevectors": 12, "frequency_cm-1": 27, "speed_km_per_s": 2.5, "lifetime_ps": 120, "percent_of_heat": 2.1}, {"branch": 5, "at": "q = (0, 0, 1)", "equivalent_wavevectors": 2, "frequency_cm-1": 31, "speed_km_per_s": 4.6, "lifetime_ps": 100, "percent_of_heat": 1.8}, {"branch": 6, "at": "q = (1/17, 1/17, 1)", "equivalent_wavevectors": 12, "frequency_cm-1": 49, "speed_km_per_s": 3.8, "lifetime_ps": 44, "percent_of_heat": 1.7}, {"branch": 2, "at": "q = (1/17, 1/17, 1)", "equivalent_wavevectors": 12, "frequency_cm-1": 28, "speed_km_per_s": 2.6, "lifetime_ps": 92, "percent_of_heat": 1.7}], "heat_capacity_weighted_anharmonic_linewidth_percent_of_frequency": 0.97, "cubic_forces_at_classical_thermal_displacements_percent_of_harmonic": 22, "four_phonon_percent_of_heat_carrying_phonons_scattering": 15, "tunnelling_percent_of_conductivity": 1}, "ground_state": {"method": "r²SCAN", "program": "dft", "energy_above_hull_meV_per_atom": 20, "magnetic_order": "none"}, "notes_on_the_results": {"notes": ["The conductivity would be 20% higher without four-phonon scattering, and 2% lower in the relaxation-time approximation.", "Our own correction for the longest sound waves, which phono3py's mesh samples poorly, gives 11% of the conductivity.", "By the fitted force constants, the lowest optical mode at Γ is 35 cm⁻¹, moving the atoms mostly perpendicular to c, with 42% of its kinetic energy on Zn (19% on Zn1 and 13% on Zn2), 34% on Te and 25% on Se (15% on Se4); and the lowest mode of the waves that double the cell, at q = (0, 0, 3/2), is 20 cm⁻¹, moving the atoms mostly perpendicular to c, with 40% of its kinetic energy on Zn (17% on Zn1 and 14% on Zn3), 32% on Te and 28% on Se (17% on Se1). Under 40 cm⁻¹ the fit can be off by tens of cm⁻¹, and can hide a weak instability.", "A separate calculation of its harmonic spectrum, by frozen waves, found no imaginary mode at its own wavevectors.", "The remaining notes are on the crystal's structure and ground state.", "Without spin–orbit coupling, a narrow gap in r²SCAN of a compound of Sb, Te, Hg or Tl can be too wide as well as too narrow."]}, "run_times": {"this_property": ["Drawing of randomly displaced supercells: 2 s on 4 vCPUs (AMD EPYC).", "r²SCAN single point, 114 runs: from 18 s (30 atoms, 8 k-points) to 56 s (50 atoms, 4 k-points) on 4 vCPUs (AMD EPYC), summing to 66 min.", "r²SCAN single point, 32 runs: from 8 s (40 atoms, 8 k-points) to 48 s (50 atoms, 24 k-points) on 16 vCPUs (AMD EPYC), summing to 9.9 min.", "r²SCAN DFPT permittivity and Born charges with their ground state (10 atoms, 121 k-points, 289-point k-mesh for the density and further k-points of its own for the field's response): 61 s on 16 vCPUs (AMD EPYC).", "phono3py and FourPhonon, phonon Boltzmann transport with three-phonon scattering and randomly sampled four-phonon processes, after a fit of force constants to given forces (10 atoms, 867 three-phonon q-points): 3.1 min on 16 vCPUs (Intel Xeon).", "Together these used 8.1 vCPU-hours."]}}